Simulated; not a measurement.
{"formula": "MgRh2Ga2", "space_group": "P4/mbm", "property": "relaxed structure and formation energy", "method": {"name": "r²SCAN", "program": "dft", "known_error": "On alloys and other crystals with few anions or none in our tests, it missed measured formation enthalpies by 0.05 eV per atom and volumes by 1.5% on average. Its competing phases and elements may have used any of our builds. Put on one zero, their energies agreed within 0.13 meV per atom in nine of ten, but about one magnetic run in fifty ended in another state."}, "notes": ["A learned potential took the relaxation's first steps, and DFT finished it. No distortion of lower symmetry was looked for, except any that an order of spins or orbitals brings, so the crystal may be unstable against one.", "The hull is built from a list of measured and predicted phases of these elements, in the same method. Most of those were relaxed by a learned potential and then loosely by DFT, which in a few left the potential's cell as it was.", "In our tests the cohesive energies of 22 transition metals missed by 0.4 eV per atom on average, and a compound carries its elements' errors in proportion.", "The states at the Fermi level are averaged over about 0.1 eV.", "The formation energy is relative to hcp Mg, fcc Rh and α-Ga."], "structure": {"cell": {"a": 7.13, "c": 2.952}, "sites": [["Mg", "2a", 0, 0, 0], ["Rh", "4g", 0.1489, 0.6489, 0], ["Ga", "4h", 0.3519, 0.8519, 0.5]], "relaxed_in": "r²SCAN", "before_relaxation": {"source": "a calculated one from the Alexandria database", "space_group": "P4/mbm", "cell": {"a": 7.204, "c": 2.98}, "sites": [["Mg", "2a", 0, 0, 0], ["Rh", "4g", 0.1489, 0.6489, 0], ["Ga", "4h", 0.3514, 0.8514, 0.5]]}}, "values": {"formation_energy_eV_per_atom": -0.652, "energy_above_hull_meV_per_atom": 43, "cohesive_energy_eV_per_atom": 4.31, "band_gap_eV": 0.0, "states_at_fermi_level_per_eV_per_atom": 0.26, "unenhanced_sommerfeld_coefficient_mJ_per_K2_per_mol_of_atoms": 0.61, "density_g_per_cm3": 8.18, "volume_Å3_per_atom": 15.01, "magnetic_order": "none", "dimensions_of_bonding": 3, "is_polar": false, "nearest_neighbours_Å": {"Rh–Ga": 2.52, "Mg–Rh": 2.72}, "neighbours": {"Mg": "4 Rh at 2.72 Å, 2 Mg at 2.95 Å and 8 Ga at 3.10 Å", "Rh": "6 Ga (2 at 2.52 and 4 at 2.58 Å), 2 Mg at 2.72 Å and 3 Rh (2 at 2.95 and 1 at 3.00 Å)", "Ga": "6 Rh (2 at 2.52 and 4 at 2.58 Å), 3 Ga (2 at 2.95 and 1 at 2.99 Å) and 4 Mg at 3.10 Å"}, "lowest_mixture_of_other_formulas": [{"formula": "MgRh3Ga2", "space_group": "P-3m1", "share_of_atoms": 0.6, "formation_energy_eV_per_atom": -0.778, "structure_is_by_analogy": true}, {"formula": "MgRhGa2", "space_group": "P2_1/c", "share_of_atoms": 0.4, "formation_energy_eV_per_atom": -0.572, "structure_is_by_analogy": true}], "energy_above_that_mixture_meV_per_atom": 43}, "notes_on_the_results": {"notes": ["Another structure of this formula, one from OQMD in space group P4/mbm too but with its atoms arranged differently, lies 24 meV per atom below the crystal. That structure has a formation energy of −0.677 eV per atom and 14.9 Å³ per atom, and is listed with 10 atoms in its primitive cell. On its own mesh of k-points, that structure's gap is zero in r²SCAN.", "No lower state came from starting with parallel spins."]}, "run_times": {"relaxation_and_ground_state": ["The learned potential PET-MAD, first guess at the structure, which DFT may not use (10 atoms): 12 s on 4 vCPUs (Intel Xeon).", "r²SCAN single point, 5 runs (10 atoms): from 7 s (216 k-points, light settings) to 17 s (216 k-points, spin-polarised, light settings) on 4 vCPUs, summing to 58 s.", "r²SCAN relaxation (10 atoms, 252 k-points, 5 steps): 20 s on 4 vCPUs (AMD EPYC).", "r²SCAN single point with band energies (10 atoms, 288 k-points, bands at 168 k-points): 9 s on 16 vCPUs (AMD EPYC).", "Together these used 8.4 vCPU-minutes."]}}